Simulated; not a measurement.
{"fragment": "PH3", "formula": "PH3", "face": "CsCl-type RuSi(110)", "about": "Part of a network of reactions for the thermal atomic layer deposition of RuSi on itself. The slab was cut from the crystal at rev-vdW-DF2's lattice (a = 2.931 Å), and is 6.3 Å thick, with its lowest 50% of atoms held and Ru and Si outermost. In rev-vdW-DF2 it had the lowest surface energy of 8 endings of 5 low-index faces that aren't polar, each in its smallest cell, at chemical potentials midway between those of the film's equilibria with its two neighbouring solids. In rev-vdW-DF2's tests of this slab with Cl, CO and an adatom, a finer k-mesh than the energies' moved an energy of adsorption by up to 0.03 eV (1.5%), a wider cell (where the site was the same) by 0.02 eV (1.1%), and more held layers by 0.04 eV (2.2%), where the percentages are of those energies' mean size. The film is taken to be this form of the crystal, though it may grow in another, or be amorphous.", "method": "Plane-wave PAW DFT. rev-vdW-DF2 made the structures and vibrations, from starts that learned potentials proposed, and r²SCAN+rVV10, optB88-vdW and RPBE are single points on those structures. optB88-vdW is close kin to rev-vdW-DF2, so their agreement shows little, and RPBE has no dispersion, so it binds large fragments too weakly. A star marks what is adsorbed. Each fragment is alone in its cell on a clean face, where a film that grows is crowded and rough. Energies are electronic, with no zero-point energy unless they say so. The slab is Ru32Si32, with its lowest 32 atoms held, in a cell of 0.97 nm² by 22.5 Å, with a dipole correction. Its k-mesh is 2×2 shifted for structures and 3×3 for energies, which are extrapolated from a Gaussian smearing of 0.2 eV. Each energy had a search for lower electronic states. rev-vdW-DF2's also tested for a magnet, and the other methods have spin only where it found one. Free molecules and solids were relaxed in rev-vdW-DF2 too, in cells and meshes of their own, and each method has one cutoff for them and the slab. Atoms count as bonded within 1.22 times the sum of their covalent radii plus 0.1 Å, and hollows of different stacking aren't told apart. Wavenumbers are with the slab held still, so by the reduced mass the stretch of a bond to one of its atoms is too low, by up to about half where that atom is much the lighter.", "search": "The learned potential PET-MAD relaxed 32 starts, which were made by docking it at random sites. It then tried 16 changes to the lowest. Another learned potential relaxed 96 more starts. DFT relaxed 3 of the proposed structures.", "known_errors": ["Against 9 binding energies of H, O and small molecules on Ru, Rh and Ir, derived from measurements, the mean absolute error was 0.33 eV (29% of the mean size) in rev-vdW-DF2, 0.49 (43%) in r²SCAN+rVV10, 0.33 (29%) in optB88-vdW and 0.29 (25%) in RPBE. In rev-vdW-DF2, all of them were too strong. RPBE's error is mostly that of NH₃ and two alkanes, which it binds too weakly or not at all. In rev-vdW-DF2, 7 differences between them of over 0.2 eV (0.61 on average) were 25% off, and 100% had the right sign. So rev-vdW-DF2 missed our pass mark (0.2 eV and 25%, with differences under 50% off and 85% right in sign). Trends between faces are barely tested. No measured case had a halogen, a precursor or a large ligand, or was on Mo or a compound.", "A random 75 early fragments were searched again, about three times as hard and from another seed. In rev-vdW-DF2 that found a state over 0.1 eV lower (3% of a mean formation energy) in 6 of them, by at most 0.8 eV. The larger ones among them had had about 50 to 65 starts on PET-MAD, where later ones have 112."], "first_starts_that_became_something_else_on_PET-MAD": {"PH2* + H*": 2}, "adsorption_energy_eV": {"reaction": "PH3(g) → PH3*", "rev-vdW-DF2": -1.46, "r²SCAN+rVV10": -1.62, "optB88-vdW": -1.41, "RPBE": -0.92, "range": "0.70 eV, 52% of their mean size (0.21 eV without RPBE)", "signs": "agree"}, "desorption": {"about": "Whole, by detailed balance with an ideal gas, assuming that every collision sticks with no barrier, on 15 sites a nm². It may react sooner. The adsorbate's atoms vibrate harmonically on a rigid slab, with imaginary modes and those under 50 cm⁻¹ raised to that, which understates the entropy of what is loosely bound.", "°C": [200, 300, 400], "rev-vdW-DF2_zero_point_change_on_adsorbing_eV": 0.1, "free_energy_of_adsorption_at_10_Pa_eV": {"rev-vdW-DF2": [-0.28, -0.06, 0.17], "r²SCAN+rVV10": [-0.44, -0.21, 0.01], "optB88-vdW": [-0.23, -0.01, 0.22], "RPBE": [0.26, 0.48, 0.7]}, "log10_rate_constant_per_s": {"rev-vdW-DF2": [1.1, 3.6, 5.3], "r²SCAN+rVV10": [-0.5, 2.3, 4.2], "optB88-vdW": [1.7, 4.0, 5.7], "RPBE": [6.9, 8.3, 9.3], "range": [7.4, 6.0, 5.1], "range_without_RPBE": [2.2, 1.7, 1.5]}}, "in_rev-vdW-DF2": {"bonded": "P to 1 Ru", "bonds_to_the_slab_Å": {"P1–Ru(s)": [2.31]}, "own_bonds_Å": {"P1–H2": 1.42, "P1–H3": 1.42, "P1–H4": 1.42}, "bader_charge_e": 0.17, "bader_charges_e": {"P1": 1.54, "H2": -0.46, "H3": -0.46, "H4": -0.46}, "work_function_eV": {"clean": 5.14, "with_it": 4.47}, "d_band_centre_of_the_bonded_atoms_when_clean_eV": -1.33, "largest_move_of_a_slab_atom_Å": 0.15, "wavenumbers_cm-1": "63 76 82 288 540 552 1003 1078 1085 2325 2336 2339", "structure_Å": "P1 0.00 0.00 2.32; H2 0.16 1.22 3.03; H3 -1.12 -0.51 3.04; H4 1.02 -0.74 2.98; Ru(s) -0.06 0.04 0.01"}, "doubts": ["Some of these results are doubtful; see the notes after them."], "notes_on_the_results": {"doubts": ["In DFT 1 of its 3 starts didn't stay whole, and the lowest of those became PH2* + H*, so this minimum may be a high and short-lived one, whose energy is no guide to how strongly the face binds it."]}, "run_times": ["a search for a fragment's poses with the learned potential PET-MAD (68 atoms): 117 s on 16 vCPUs (AMD EPYC).", "relaxations with a learned potential, and not DFT (68 atoms): 7 s on one shared H100.", "rev-vdW-DF2 relaxation of a slab, 4 runs (64 to 68 atoms): 22 to 99 s each on 16 vCPUs (AMD EPYC, Intel Xeon).", "rev-vdW-DF2 single point on a slab, with a search for lower electronic states, 3 runs (64 to 68 atoms): 13 to 182 s each on 16 vCPUs (AMD EPYC).", "r²SCAN+rVV10 single point on a slab, with a search for lower electronic states, 2 runs (64 to 68 atoms): 57 to 69 s each on 16 vCPUs (AMD EPYC).", "optB88-vdW single point on a slab, with a search for lower electronic states, 2 runs (64 to 68 atoms): 25 to 31 s each on 16 vCPUs (AMD EPYC).", "RPBE single point on a slab, with a search for lower electronic states, 2 runs (64 to 68 atoms): 15 to 24 s each on 16 vCPUs (AMD EPYC).", "rev-vdW-DF2 force constants of an adsorbate by finite differences in the DFT code (68 atoms): 317 s on 16 vCPUs (Intel Xeon)."]}